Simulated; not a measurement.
{"formula": "Ag(BF4)3", "space_group": "R3c", "property": "Bader charges", "method": {"name": "r²SCAN, with Bader's analysis of the density", "program": "our DFT code", "known_error": "In our tests on over 100 crystals, our DFT code's and VASP's mean charges of an element differed by 0.01 e in the median, and by about 0.3 e at most, in perchlorates, where our DFT code's match a calculation with all the electrons."}, "notes": ["Sites are numbered by element in the order of the structure's list, and are given only where an element's atoms differ by 0.05 e or more.", "A Bader charge is not an oxidation state: in a salt it's usually smaller, and in an alloy it also counts how the atoms share the space.", "Our own script averages the atoms' charges, and gives any maximum of the density on a bond between two like atoms of a non-metal or metalloid to those atoms.", "The remaining notes are on the crystal's structure and ground state.", "r²SCAN can choose the wrong magnetic order, or give one to a crystal that really has none."], "caution": "The crystal's structure or ground state is in some doubt; see the notes after the results.", "structure": {"cell": {"a": 7.968, "c": 23.137}, "sites": [["Ag", "6a", 0, 0, 0], ["B", "18b", 0.006, 0.2843, 0.1119], ["F", "18b", 0.0612, 0.2268, 0.4415], ["F", "18b", 0.0677, 0.5181, 0.4451], ["F", "18b", 0.0707, 0.2364, 0.0586], ["F", "18b", 0.0846, 0.2443, 0.1577]], "relaxed_in": "r²SCAN", "starting_structure": "a calculated one from the Alexandria database"}, "values": {"mean_charges_e": {"Ag": 1.61, "B": 2.52, "F": -0.76}, "charges_of_unlike_sites_e": {"F1": -0.66, "F2": -0.81, "F3": -0.75, "F4": -0.83}, "mean_basin_volumes_Å3": {"Ag": 12.8, "B": 1.0, "F": 15.0}}, "ground_state": {"method": "r²SCAN", "program": "our DFT code", "energy_above_hull_meV_per_atom": 55, "magnetic_order": "ferromagnetic"}, "notes_on_the_results": {"notes": ["The basins leave out 8% of the cell, where the density is under 0.001 electrons per bohr³.", "The remaining notes are on the crystal's structure and ground state.", "Without a U, the gap in r²SCAN of a compound with moments on an open d shell can be several times too narrow."]}, "run_times": {"this_property": ["Our DFT code, r²SCAN single point with Bader charges (32 atoms, 128 k-points, spin-polarised): 35 s on 16 vCPUs (AMD EPYC)."]}}